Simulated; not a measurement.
{"formula": "MgSc3Zr2N6", "space_group": "C2/m", "property": "electric field gradients and quadrupole couplings", "method": {"name": "r²SCAN", "program": "dft", "known_error": "In our tests on 74 crystals, 83 quadrupole couplings of various elements lay typically 10% from the measured ones, and within 25% four times in five, though small ones can be far off."}, "notes": ["The gradients are for atoms at rest. Vzz is the tensor's principal value of largest size. A coupling is the size of eQVzz/h, for the isotope's tabulated quadrupole moment Q (Stone, IAEA, INDC(NDS)-0833, 2021). A site's number counts its element's sites in the structure's order."], "caution": "Some of these results are doubtful; see the notes after them.", "values": {"sites": {"Mg": {"Vzz_1e21_V_per_m2": 0.1, "asymmetry": 0.32, "isotope": "25Mg", "quadrupole_coupling_size_MHz": 0.487, "highest_NQR_line_MHz": 0.143}, "Sc1": {"Vzz_1e21_V_per_m2": 0.88, "asymmetry": 0.11, "Vzz_axis": "towards a neighbouring N", "isotope": "45Sc", "quadrupole_coupling_size_MHz": 4.68, "highest_NQR_line_MHz": 1.0}, "Sc2": {"Vzz_1e21_V_per_m2": -0.61, "asymmetry": 0.36, "Vzz_axis": "towards a neighbouring N", "isotope": "45Sc", "quadrupole_coupling_size_MHz": 3.26, "highest_NQR_line_MHz": 0.689}, "Zr": {"Vzz_1e21_V_per_m2": -1.15, "asymmetry": 0.19, "isotope": "91Zr", "quadrupole_coupling_size_MHz": 4.87, "highest_NQR_line_MHz": 1.45}, "N1": {"Vzz_1e21_V_per_m2": -0.34, "asymmetry": 0.43, "isotope": "14N", "quadrupole_coupling_size_MHz": 0.168, "highest_NQR_line_MHz": 0.143}, "N2": {"Vzz_1e21_V_per_m2": 0.65, "asymmetry": 0.02, "isotope": "14N", "quadrupole_coupling_size_MHz": 0.319, "highest_NQR_line_MHz": 0.241}, "N3": {"Vzz_1e21_V_per_m2": -1.06, "asymmetry": 0.04, "isotope": "14N", "quadrupole_coupling_size_MHz": 0.524, "highest_NQR_line_MHz": 0.398}}}, "structure": {"cell": {"a": 13.883, "b": 3.198, "c": 6.384, "beta": 103.43}, "sites": [["Mg", "2a", 0, 0, 0], ["Sc", "2c", 0, 0, 0.5], ["Sc", "4i", 0.3371, 0, 0.1652], ["Zr", "4i", 0.3377, 0, 0.6738], ["N", "4i", 0.1666, 0, 0.5815], ["N", "4i", 0.1676, 0, 0.0852], ["N", "4i", 0.4983, 0, 0.7451]], "relaxed_in": "r²SCAN", "starting_structure": "a calculated one from the Alexandria database"}, "ground_state": {"method": "r²SCAN", "program": "dft", "energy_above_hull_meV_per_atom": 13, "magnetic_order": "none"}, "notes_on_the_results": {"notes": ["At Mg, Zr, N1, N2 and N3, a coarser mesh of k-points may change the gradient by up to a quarter, or by 0.04 × 10²¹ V/m² where it is small."]}, "run_times": {"this_property": ["r²SCAN single point with electric field gradients, 2 runs (12 atoms): 10 s (756 k-points) and 23 s (1,440 k-points) on 16 vCPUs (AMD EPYC)."]}}